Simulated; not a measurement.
{"formula": "MnCr3O8", "space_group": "Cmc2_1", "property": "electric field gradients and quadrupole couplings", "method": {"name": "r²SCAN+U (U = 1.7 eV on Mn and 1 eV on Cr)", "program": "dft", "known_error": "In our tests on 74 crystals, none a known magnet or with a U, 83 quadrupole couplings lay typically 10% from the measured ones, but small ones can be far off, and in four salts with nearly degenerate d orbitals Fe's Mössbauer splittings were mostly 1.6 to 3 times too large."}, "notes": ["The gradients are for atoms at rest. Vzz is the tensor's principal value of largest size. A coupling is the size of eQVzz/h, for the isotope's tabulated quadrupole moment Q (Stone, IAEA, INDC(NDS)-0833, 2021). A site's number counts its element's sites in the structure's order.", "The gradients are those of the magnetic state, whose order, uneven filling of the orbitals or slight distortion can give a site a gradient or an asymmetry that the structure's symmetry forbids. Where it makes a site's atoms differ, the largest is given. An NQR line leaves out the hyperfine field of that order, which would split it.", "The remaining notes are on the crystal's structure and ground state.", "In our tests on oxides, the gap in r²SCAN with a U missed measured ones by 0.5 eV on average, and was about as often too wide as too narrow.", "r²SCAN+U can choose the wrong magnetic order, or give one to a crystal that really has none."], "caution": "Some of these results are doubtful; see the notes after them.", "values": {"sites": {"Mn": {"Vzz_1e21_V_per_m2": -1.47, "asymmetry": 0.49, "Vzz_axis": "at 52° to its shortest bond (to O)", "isotope": "55Mn", "quadrupole_coupling_size_MHz": 11.7, "highest_NQR_line_MHz": 3.37}, "Cr1": {"Vzz_1e21_V_per_m2": 6.3, "asymmetry": 0.3, "isotope": "53Cr", "quadrupole_coupling_size_MHz": 22.9, "highest_NQR_line_MHz": 11.6}, "Cr2": {"Vzz_1e21_V_per_m2": -7.91, "asymmetry": 0.6, "isotope": "53Cr", "quadrupole_coupling_size_MHz": 28.7, "highest_NQR_line_MHz": 15.2}, "O1": {"Vzz_1e21_V_per_m2": -3.81, "asymmetry": 0.89, "isotope": "17O", "quadrupole_coupling_size_MHz": 2.36, "highest_NQR_line_MHz": 0.635}, "O2": {"Vzz_1e21_V_per_m2": -3.83, "asymmetry": 0.73, "isotope": "17O", "quadrupole_coupling_size_MHz": 2.37, "highest_NQR_line_MHz": 0.656}, "O3": {"Vzz_1e21_V_per_m2": -3.76, "asymmetry": 0.66, "isotope": "17O", "quadrupole_coupling_size_MHz": 2.33, "highest_NQR_line_MHz": 0.651}, "O4": {"Vzz_1e21_V_per_m2": 2.06, "asymmetry": 0.01, "isotope": "17O", "quadrupole_coupling_size_MHz": 1.28, "highest_NQR_line_MHz": 0.383}, "O5": {"Vzz_1e21_V_per_m2": -3.45, "asymmetry": 0.97, "isotope": "17O", "quadrupole_coupling_size_MHz": 2.13, "highest_NQR_line_MHz": 0.567}, "O6": {"Vzz_1e21_V_per_m2": -3.42, "asymmetry": 0.86, "isotope": "17O", "quadrupole_coupling_size_MHz": 2.11, "highest_NQR_line_MHz": 0.572}}}, "structure": {"cell": {"a": 5.772, "b": 9.921, "c": 8.716}, "sites": [["Mn", "4a", 0, 0.1599, 0], ["Cr", "4a", 0, 0.3285, 0.2609], ["Cr", "8b", 0.2486, 0.4166, 0.7821], ["O", "4a", 0, 0.0246, 0.1482], ["O", "4a", 0, 0.1753, 0.386], ["O", "4a", 0, 0.3227, 0.8715], ["O", "4a", 0, 0.4968, 0.1739], ["O", "8b", 0.2143, 0.2362, 0.1372], ["O", "8b", 0.2421, 0.0785, 0.8789]], "relaxed_in": "r²SCAN+U (U = 1.7 eV on Mn and 1 eV on Cr)", "starting_structure": "a calculated one from the Materials Project"}, "ground_state": {"method": "r²SCAN+U", "program": "dft", "energy_above_hull_meV_per_atom": 121, "magnetic_order": "ferromagnetic"}, "notes_on_the_results": {"notes": ["By Löwdin's projections, Mn's d orbitals hold 4.95 electrons, and dxy + dx²−y² − (dxz + dyz)/2 − dz² is −0.01, with z along the axis of Vzz. These counts move charge from anions to cations, so they compare only between sites with like neighbours, and to about 0.03 electron. A positive imbalance makes Vzz more positive, but uneven p orbitals, which aren't counted, often outweigh it.", "Where the asymmetry is near 1, Vzz's sign and axis say little.", "The remaining notes are on the crystal's structure and ground state.", "The electrons with a U may settle in several states, and this is the lowest that a search found in this cell."]}, "run_times": {"this_property": ["r²SCAN+U single point with electric field gradients (24 atoms, 180 k-points, spin-polarised): 58 s on 16 vCPUs (AMD EPYC).", "r²SCAN+U single point (24 atoms, 180 k-points, spin-polarised): 69 s on 16 vCPUs (AMD EPYC).", "Together these used 34 vCPU-minutes."]}}